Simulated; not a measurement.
{"formula": "CaTiBi3", "space_group": "Pbcm", "property": "Bader charges", "method": {"name": "r²SCAN+rVV10, with Bader's analysis of the density", "program": "our DFT code", "known_error": "In our tests on over 100 crystals, our DFT code's and VASP's mean charges of an element differed by 0.01 e in the median, and by about 0.3 e at most, in perchlorates, where our DFT code's match a calculation with all the electrons."}, "notes": ["Sites are numbered by element in the order of the structure's list, and are given only where an element's atoms differ by 0.05 e or more.", "A Bader charge is not an oxidation state: in a salt it's usually smaller, and in an alloy it also counts how the atoms share the space.", "Our own script averages the atoms' charges, and gives any maximum of the density on a bond between two like atoms of a non-metal or metalloid to those atoms.", "Electrons between the atoms, as in an electride, count as an atom's unless the density has a maximum there.", "The values leave out spin–orbit coupling."], "caution": "The crystal's structure or ground state is in some doubt; see the notes after the results.", "structure": {"cell": {"a": 13.657, "b": 6.459, "c": 6.369}, "sites": [["Ca", "4d", 0.1883, 0.0173, 0.25], ["Ti", "4c", 0.5936, 0.25, 0], ["Bi", "4c", 0.9944, 0.25, 0], ["Bi", "4d", 0.2747, 0.5099, 0.25], ["Bi", "4d", 0.4297, 0.1145, 0.25]], "relaxed_in": "r²SCAN+rVV10", "starting_structure": "a calculated one from the Alexandria database"}, "values": {"mean_charges_e": {"Ca": 1.38, "Ti": 1.18, "Bi": -0.86}, "charges_of_unlike_sites_e": {"Bi1": -0.58, "Bi2": -1.14, "Bi3": -0.85}, "mean_basin_volumes_Å3": {"Ca": 15.5, "Ti": 12.6, "Bi": 37.5}}, "ground_state": {"method": "r²SCAN+rVV10", "program": "our DFT code", "energy_above_hull_meV_per_atom": 40, "magnetic_order": "antiferromagnetic"}, "notes_on_the_results": {"notes": ["The remaining notes are on the crystal's structure and ground state.", "Only some starts reach its moments, and DFT often gives such a metal moments that the real one lacks, so this one's may not be real.", "Spin–orbit coupling takes the ground state's density of states at the Fermi level from 0.46 to 0.58 per eV per atom."]}, "run_times": {"this_property": ["Our DFT code, r²SCAN+rVV10 single point with Bader charges (20 atoms, 168 k-points, spin-polarised): 4.3 min on 16 vCPUs (Intel Xeon)."]}}